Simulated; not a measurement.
{"series": "Mo(cyclo[C(CH2)CHCHCHCHCH])(PhMe)* → Mo(PhMe)* + cyclo[C(CH2)CHCHCHCHCH]* (PhMe is toluene, C7H8) on Mo(110)", "what_changes": "the layer that covers the face", "about": "These values are gathered from the members' own records, and the series may have further members that aren't given here. A pair of members is compared in the methods that have both. The methods disagree on it if two put it in opposite orders, each by more than any stated margin, and it's otherwise too close to tell if one is within that margin. Signs are counted likewise. A percentage is null where the mean size is within the margin. Agreement between methods doesn't show that they're right.", "quantities": [{"quantity": "the top above the reactants, in eV", "methods_and_checks": ["Plane-wave PAW DFT. rev-vdW-DF2 made the structures and vibrations, from starts that learned potentials proposed, and r²SCAN+rVV10, optB88-vdW and RPBE are single points on those structures. optB88-vdW is close kin to rev-vdW-DF2, so their agreement shows little. RPBE has no dispersion, so it binds large fragments too weakly, to the slab and to each other. A star marks what is adsorbed. Energies are electronic, with no zero-point energy unless they say so. PET-MAD ran with D3 dispersion. A covered cell keeps its whole layer, and no barrier to getting through that is counted. Against 15 barriers of small molecules on Ru, Rh, Ir and NiAl, derived from measurements (three are those of functionals that match molecular beams, one of them RPBE), the mean absolute error was 0.41 eV (46% of the mean size) in rev-vdW-DF2, 0.50 (55%) in r²SCAN+rVV10, 0.35 (39%) in optB88-vdW and 0.16 (18%) in RPBE. On average rev-vdW-DF2 put the 7 from the gas 0.56 eV (77%) too low, the 5 splittings on the surface 0.29 eV (31%) too low and the 3 recombinations 0.28 eV (22%) too high. In rev-vdW-DF2, 29 differences between them of over 0.2 eV (0.87 on average) were 58% off, and 86% had the right sign. So rev-vdW-DF2 missed our pass mark (0.2 eV and 25%, with differences under 50% off and 85% right in sign). RPBE met it. Trends between faces are barely tested. No measured case had a halogen, a precursor or a large ligand, or was on Mo or a silicide. That check is of clean faces. Among spectators only two values were checked, water's binding among O on Ru and CO's barrier to burning among O on Rh (with 0.44 of a layer, against the measured 0.5), and the mean absolute error was 0.18 eV (20% of the mean size) in rev-vdW-DF2, 0.33 (37%) in r²SCAN+rVV10, 0.18 (21%) in optB88-vdW and 0.27 (30%) in RPBE. These are too few for a pass."], "members": [{"member": "none", "rev-vdW-DF2": 0.59, "r²SCAN+rVV10": 0.66, "optB88-vdW": 0.5, "RPBE": 0.52}, {"member": "O*, 16 in the cell, or 9.1 a nm²", "note": "The saddle's mode hardly changes the reacting Mo–C distance, so it's mainly another motion, such as a turn, a slide or an approach to the slab. Its own record lists doubts.", "rev-vdW-DF2": 0.39, "r²SCAN+rVV10": 0.46, "optB88-vdW": 0.37, "RPBE": 0.24}], "agreement": {"margin": 0.05, "all methods but RPBE": {"on_each_member's_sign": {"agree": 2, "disagree": 0}, "on_each_pair's_order": {"agree": 1, "disagree": 0}}, "all methods": {"on_each_member's_sign": {"agree": 2, "disagree": 0}, "on_each_pair's_order": {"agree": 1, "disagree": 0}}, "r²SCAN+rVV10 against rev-vdW-DF2": {"on_each_member's_sign": {"agree": 2, "disagree": 0}, "on_each_pair's_order": {"agree": 1, "disagree": 0}, "mean_difference": 0.07, "mean_absolute_difference_as_percent_of_the_mean_size": 14.3, "mean_absolute_difference_in_changes_between_members_as_percent_of_their_mean_size": 0.0}, "optB88-vdW against rev-vdW-DF2": {"on_each_member's_sign": {"agree": 2, "disagree": 0}, "on_each_pair's_order": {"agree": 1, "disagree": 0}, "mean_difference": -0.055, "mean_absolute_difference_as_percent_of_the_mean_size": 11.2, "mean_absolute_difference_in_changes_between_members_as_percent_of_their_mean_size": 35.0}, "RPBE against rev-vdW-DF2": {"on_each_member's_sign": {"agree": 2, "disagree": 0}, "on_each_pair's_order": {"agree": 1, "disagree": 0}, "mean_difference": -0.11, "mean_absolute_difference_as_percent_of_the_mean_size": 22.4, "mean_absolute_difference_in_changes_between_members_as_percent_of_their_mean_size": 40.0}}}]}